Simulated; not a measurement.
{"formula": "Mg2NF", "space_group": "I4_1/amd", "property": "point defect", "of": {"defect": "Mg vacancy"}, "method": {"name": "HSE06 supercell at one k-point, with the atoms held where r²SCAN left them after a search in PBEsol, and corrected for its size", "program": "VASP 6.6.1, with our DFT code for the band gap and the permittivities, and pydefect 0.10.1 for the correction", "known_error": "This sort of defect wasn't checked systematically, but donors' levels deeper than 0.1 eV were 0.3 eV from measured ones on average, and anion vacancies' 0.5 eV; it binds localised holes less deeply than our study in r²SCAN, by up to 2 eV in the widest gaps."}, "notes": ["Charges from +4 to −2 were calculated, in a supercell of 72 atoms whose images lie 10.1 Å apart. There, at one mean-value k-point, away from Γ, VASP relaxed 39 defect structures with PBEsol, and then, with r²SCAN, the best at each charge that the defect held. A relaxation stops, often at its first step in the second functional, once it is predicted to gain under 4 meV more in the first or 8 meV in the second, and that gain is counted. One that runs out of steps may have up to 50 meV left. The size correction (after Kumagai and Oba) uses a static permittivity of 9.0 to 12.5 by axis.", "At a charge of 0 or above, the vacancy's holes can bond the anions around it in many ways. So further starting structures brought those anions together, or moved one towards the empty site. The most promising new structures, if any, were also relaxed in r²SCAN, and count where it finds them clearly lower. A still lower one isn't ruled out.", "The remaining notes are on the crystal's structure and ground state.", "The gap in r²SCAN is typically 20 to 30% too narrow, by our tests."], "caution": "Some of these results are doubtful; see the notes after them.", "values": {"host_band_gap_eV": 3.6, "stable_charges": null, "transition_levels": [{"charges": "+4/+1", "above_valence_band_eV": null, "below_conduction_band_eV": null}, {"charges": "+1/-1", "above_valence_band_eV": null, "below_conduction_band_eV": null}, {"charges": "-1/-2", "above_valence_band_eV": 1.34, "below_conduction_band_eV": 2.26}]}, "structure": {"origin_choice": 2, "cell": {"a": 4.173, "c": 10.054}, "sites": [["Mg", "8e", 0, 0.25, 0.0874], ["N", "4a", 0, 0.75, 0.125], ["F", "4b", 0, 0.25, 0.375]], "relaxed_in": "r²SCAN", "starting_structure": "a calculated one from the Materials Project"}, "ground_state": {"method": "r²SCAN", "program": "our DFT code", "energy_above_hull_meV_per_atom": 4, "magnetic_order": "none"}, "notes_on_the_results": {"notes": ["VASP then ran HSE06 on five of the defect's structures and on the perfect cell, with the atoms held. Those are the states that were stable in r²SCAN or might become so, and the hybrid hasn't tested any other charge. The valence-band top is the perfect cell's highest level, moved by r²SCAN's step from its k-point to the true top, and the gap of 3.6 eV is HSE06's by our DFT code.", "As the Fermi level rises through the gap, the defect's charge seems to go from +4 to +1, then −1, then −2. (+4/+1) isn't settled: at a charge of +3, no state was found that holds its electron, but with a calculated band mass of 0.31 free-electron masses that would be bound too tightly for a hydrogen-like model. The charge of +1 may not be stable at all, since the state at a charge of +2 may lie lower. (+1/−1) isn't settled: at a charge of 0, a further hole may well be held like the one before it, but this method can't show by how much. Whatever that state's energy, the charges +1 and −1 cross 0.70 eV above the valence-band top and 2.90 eV below the conduction-band bottom, so the acceptor level is at least that deep. The charge of +1 may not be stable at all, since the state at a charge of 0 may lie lower. (−1/−2) lies 1.34 eV above the valence-band top and 2.26 eV below the conduction-band bottom.", "Counting from the valence-band top, the study from r²SCAN's energies, in the same gap, has (+4/+1) unsettled at 0.27 eV; (+1/−1) unsettled at 0.39 eV; (−1/−2) at 1.90 eV. That study's energy at a charge of −1 isn't plain r²SCAN's, whose self-interaction tends to spread a carrier. The trapped hole's energy is taken from its orbital, as calculated in the same structure without that carrier. Not all of that study's levels are settled.", "At a charge of −2, its 3 nearest N (at first 2.13 Å away) move about 0.2 Å outwards, and its 2 nearest F (at first 2.12 Å away) move about 0.15 Å outwards. At a charge of −1, with one unpaired electron and 77% of the atoms' spin on one N, its 3 nearest N (at first 2.13 Å away) move about 0.15 Å outwards, and its 2 nearest F (at first 2.12 Å away) move about 0.15 Å outwards. At a charge of +1, with one unpaired electron and 90% of the atoms' spin on two N, one F atom nearby moves 2.9 Å, into the empty site, and then has 4 Mg at 2.05 to 2.43 Å, and two N have formed a bond of 1.41 Å. At a charge of +4, one N atom nearby moves 1.4 Å towards the site, and then has 1 N at 1.17 Å, while one other N atom moves 1.4 Å towards the site.", "At a charge of +4, HSE06 leaves a force of 1.6 eV/Å, net of any in the perfect cell, on an atom, so that state might gain up to some tenths of an eV by relaxing. With self-interaction taken out, the study in r²SCAN traps a hole 1.90 eV from the valence-band top, at a charge of −1. Methods can differ by half an eV or more on such a carrier, even on one structure.", "These further numbers aren't settled. By HSE06's own states, at +4, +1, −1 and −2, (+4/+1) lies 0.25 eV above the valence-band top.", "At a charge of +1 it has in effect become F on Mg's site beside a vacancy of F. No barrier to that change was calculated, so a plain vacancy may persist, with other levels. Only the nearest neighbours are listed, so longer bonds may be left out.", "HSE06 often makes so wide a gap too narrow, by a few tenths of an eV or, in the widest, by over 2 eV, so levels may lie further from one edge or both than is given, and one just inside the true gap may be missed."]}, "run_times": {"this_property": ["Our DFT code, r²SCAN single point (8 atoms, 128 k-points): 5 s on 4 vCPUs (AMD EPYC).", "Our DFT code, HSE06 single point with band energies (8 atoms, 147 k-points, bands at 2 k-points): 20 s on 16 vCPUs (AMD EPYC).", "Our DFT code, r²SCAN single point with band energies (8 atoms, 243 k-points, bands at 4 k-points): 4 s on 4 vCPUs (AMD EPYC).", "Our DFT code, r²SCAN DFPT Γ-point phonons, permittivity and Born charges with their ground state (8 atoms, 200 k-points, further k-points of its own for the field's response): 12 s on 16 vCPUs (AMD EPYC).", "pydefect, finite-size charge corrections, 49 runs: 2 to 4 s each on 4 vCPUs, summing to 1.9 min.", "Its runs, timed or not, include those on the perfect crystal, and the semilocal search for the defect's structures."]}}